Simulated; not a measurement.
{"formula": "TaSi2", "space_group": "P6_222", "property": "dilute substitutional solute", "of": {"solute": "La"}, "method": {"name": "r²SCAN supercell, relaxed in a fixed cell and corrected for its strain", "program": "dft", "known_error": "In pure non-magnetic metals, plain r²SCAN missed 22 measured heats of solution by 0.13 eV on average and up to 0.5, 32 changes of volume by 0.6 Å³ and up to 3.8, with transition metals' the worst, and 18 bindings with a vacancy by 0.07 eV and up to 0.2, and all three heats at saturation were 0.3 to 0.7 eV too high; no compound was checked."}, "notes": ["One atom of La took the place of one of Ta or Si in a supercell of 72 atoms that repeats every 9.6 Å, and the atoms were relaxed in the fixed cell. Each of two unlike sites was calculated.", "No site between the atoms was calculated. Each relaxation kept its starting symmetry, so a lower form with less would have been missed. Zero-point motion and the entropy of vibrations are left out.", "The values leave out spin–orbit coupling."], "caution": "Some of these results are doubtful; see the notes after them.", "values": {"replaces": "Ta", "heat_of_solution_from_its_element_eV": 3.04, "chemical_potential_of_the_replaced_atom_for_that_heat_from_its_element_eV": -1.38, "heat_of_solution_at_saturation_eV": 5.15, "change_of_volume_Å3_per_solute_atom": 20.2, "strongest_binding_with_a_neighbouring_vacancy_eV": 1.6, "that_vacancy_is_of": "Si"}, "structure": {"cell": {"a": 4.78, "c": 6.555}, "sites": [["Ta", "3c", 0.5, 0, 0], ["Si", "6i", 0.1583, 0.3166, 0]], "relaxed_in": "r²SCAN", "starting_structure": "a calculated one from the Materials Project"}, "ground_state": {"method": "r²SCAN", "program": "dft", "energy_above_hull_meV_per_atom": 0, "magnetic_order": "none"}, "notes_on_the_results": {"notes": ["Its heat of solution on Ta is 3.04 eV, counted from double hcp La (space group P6_3/mmc). That is for the growth of the host that favours the solute most, with a chemical potential, counted from the element at 0 K, of −1.38 eV for Ta, in equilibrium with elemental Si. It would be 4.98 eV on Si, in the growth that favours each. So those differences aren't site preferences. In a growth in which the host is poorest in Ta, the La prefers the site of Ta to that of Si by 2.17 eV. In a growth in which the host is poorest in Si, the La prefers the site of Ta to that of Si by 1.50 eV. At saturation the heat on Ta is 5.15 eV, with chemical potentials, counted from the elements at 0 K, of −1.67 eV for La and −0.94 eV for Ta, in equilibrium with solid LaSi₂ from the Materials Project. The higher that is, the less dissolves.", "Relaxing moves the nearest atoms: 10 Si by 0.12 Å outwards on average. By the cell's stress and the host's bulk modulus, each atom of La would swell the crystal by 20.2 Å³, or 141% of a mean atom's volume. For the fixed cell's strain, 0.16 eV has been taken off its energy there. For so large a misfit, larger cells changed the heats by up to 0.2 eV in our tests. No moment was put on the solute.", "Its binding energy with a vacancy of Si at 2.60 Å is 1.60 eV, so they attract. There the La, which is on Ta, moves 0.99 Å towards the empty site, which is 38% of the way. With other neighbours it is 1.55 eV for Si at 2.73 Å, 0.68 eV for Si at 2.83 Å and −0.13 eV for Ta at 3.24 Å. Each is counted from the solute and the vacancy in cells of their own, with every cell corrected for its strain. With the vacancy of Si at 2.60 Å, the La has gone 38% of the way to that site, and the pair might part more easily by leaving it there. A lone vacancy takes 2.02 eV on Si and 2.12 eV on Ta, in the growth for which the heat of solution is given."]}, "run_times": {"this_property": ["Choice of a supercell: 3 s on 16 vCPUs (AMD EPYC).", "r²SCAN single point, 3 runs (9 atoms, 1,440 k-points): 17 to 19 s each on 4 vCPUs (AMD EPYC), summing to 53 s.", "r²SCAN single point, 16 runs: from 61 s (72 atoms, 18 k-points, spin-polarised) to 7.2 min (71 atoms, 180 k-points) on 16 vCPUs, summing to 46 min.", "r²SCAN relaxation in a fixed cell, 16 runs (18 k-points): from 38 s (72 atoms, 4 steps) to 1.9 min (71 atoms, 10 steps) on 16 vCPUs (AMD EPYC), summing to 17 min.", "Together these used 17 vCPU-hours.", "Its runs, timed or not, include those on the perfect crystal, but not any shared ones behind its elements' energies and its competing phases."]}}